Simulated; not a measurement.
{"formula": "C2H6N8O3Pb", "space_group": "P2_1/c", "property": "relaxed structure and formation energy", "method": {"name": "r²SCAN+rVV10", "program": "our DFT code", "known_error": "On molecular and organic crystals with hydrogen in our tests, none with a Hubbard U, it put 14 formation energies 0.1 eV per atom below their measured enthalpies, and made volumes 5% too small, on average. Its competing phases and elements may have used any of our builds. Put on one zero, their energies agreed within 0.13 meV per atom in nine of ten, but about one magnetic run in fifty ended in another state."}, "notes": ["The values with spin–orbit coupling rest on a further run, with no atom moved. All the others leave it out. In our tests on six compounds, our DFT code and VASP differed by 0.01 eV per atom on average in the coupling's effect on the formation energy.", "The hull is built from a list of measured and predicted phases of these elements, in the same method. Most of those were relaxed by a learned potential and then loosely by DFT, which in a few left the potential's cell as it was.", "Without spin–orbit coupling, which lowers free atoms of Tl, Pb, Bi and Po, the cohesive energy is too high.", "The formation energy leaves out zero-point energy, which matters with so much hydrogen.", "An organic compound can lie far above the hull and still keep, since its bonds change only over high barriers.", "The groups are judged by their atoms' distances, and leave out bonds to metals.", "A label such as C1 counts that element's sites, in the structure's order.", "The formation energy is relative to fcc Pb, graphite, O₂ molecules, N₂ molecules and H₂ molecules.", "Our list of phases has no other structure of this formula, so none was compared.", "The gap in r²SCAN+rVV10 is typically 20 to 30% too narrow, by our tests.", "With spin–orbit coupling a gap in r²SCAN+rVV10 is usually too narrow, so it needn't be nearer the real one than the gap without."], "caution": "Some of these results are doubtful; see the notes after them.", "values": {"formation_energy_eV_per_atom": -0.346, "energy_above_hull_meV_per_atom": 206, "cohesive_energy_eV_per_atom": 4.32, "band_gap_eV": 4.24, "gap_is_direct": false, "least_direct_gap_eV": 4.26, "density_g_per_cm3": 3.19, "volume_Å3_per_atom": 10.33, "magnetic_order": "none", "formation_energy_with_spin_orbit_eV_per_atom": -0.329, "band_gap_with_spin_orbit_eV": 4.12, "least_direct_gap_with_spin_orbit_eV": 4.14, "covalent_groups_of_non_metals_per_formula_unit": {"C2N8": 1, "H2O": 3}, "dimensions_of_bonding": 1, "is_polar": false, "nearest_neighbours_Å": {"O–H": 0.98, "N–N": 1.31, "C–N": 1.33, "Pb–O": 2.59}, "neighbours": {"Pb": "3 O (1 at 2.59, 1 at 2.62 and 1 at 2.67 Å) and 4 N at 2.61 to 2.75 Å", "C1 and C2": "2 N at 1.33 to 1.34 Å and 1 C at 1.44 Å", "O1, O2 and O3": "2 H at 0.98 to 0.99 Å (106 to 107° apart) and 1 Pb at 2.59 to 2.67 Å", "N1 and N5": "2 N at 1.31 to 1.33 Å (109° apart) and 1 Pb at 2.70 to 2.75 Å", "N2 and N3": "1 N at 1.33 Å, 1 C at 1.34 Å (N–N–C 105°) and 1 Pb at 2.61 to 2.62 Å", "N4 and N7": "2 N at 1.31 to 1.33 Å (110° apart)", "N6 and N8": "1 N at 1.33 Å and 1 C at 1.33 Å (N–N–C 105°)", "H1, H2, H3 and H6": "1 O at 0.98 to 0.99 Å, facing 1 N at 1.75 to 1.87 Å (O–H···N 169 to 179°)", "H4": "1 O at 0.98 Å, facing 1 O at 2.03 Å (O–H···O 149°)", "H5": "1 O at 0.98 Å, facing 1 O at 1.83 Å (O–H···O 176°)"}, "lowest_mixture_of_other_formulas": [{"formula": "NH4CH2O2N", "space_group": "Ibam", "share_of_atoms": 0.275, "formation_energy_eV_per_atom": -0.731, "structure_is_from": "the Materials Project"}, {"formula": "C3H6N6", "space_group": "P2_1/c", "share_of_atoms": 0.25, "formation_energy_eV_per_atom": -0.23}, {"formula": "N2", "space_group": "P4_2/mnm", "share_of_atoms": 0.233, "formation_energy_eV_per_atom": -0.047, "structure_is_from": "the Materials Project"}, {"formula": "Pb2O(CO3)", "space_group": "P2_12_12_1", "share_of_atoms": 0.175, "formation_energy_eV_per_atom": -1.475, "structure_is_from": "the Materials Project"}, {"formula": "NH3", "space_group": "P2_13", "share_of_atoms": 0.067, "formation_energy_eV_per_atom": -0.365, "structure_is_from": "the Materials Project"}], "energy_above_that_mixture_meV_per_atom": 206}, "measured": ["Measured at an unlisted temperature: a = 6.740 Å, b = 13.805 Å, c = 10.319 Å and β = 114.19° (Guo et al., Inorganic chemistry, 2016; COD 4348788). The relaxed volume is 5.6% smaller. In the measured cell, the relaxed fractional coordinates put every atom but H within 0.10 Å of its measured place, and every H within 0.39 Å. A measured place of H is often rough, above all where it was found with X-rays, which hardly see H and put it too near the atom that it is bonded to. One C atom's 2 nearest N in the measured crystal lie at a mean of 1.31 Å, and in the relaxed one the same atoms lie at a mean of 1.33 Å. Either the calculation or the measurement may be at fault, since published coordinates are often much less sure than the cell.", "Measured: volume 10.95 Å³/atom (296 K, diffraction)."], "structure": {"cell": {"a": 6.539, "b": 13.658, "c": 10.235, "beta": 115.26}, "sites": [["Pb", "4e", 0.1385, 0.1987, 0.0707], ["C", "4e", 0.244, 0.06, 0.532], ["C", "4e", 0.2543, 0.062, 0.6753], ["O", "4e", 0.2242, 0.5923, 0.592], ["O", "4e", 0.252, 0.718, 0.9887], ["O", "4e", 0.4232, 0.7051, 0.3012], ["N", "4e", 0.2134, 0.1137, 0.3305], ["N", "4e", 0.2175, 0.1424, 0.4558], ["N", "4e", 0.2223, 0.1454, 0.7322], ["N", "4e", 0.2351, 0.0184, 0.3308], ["N", "4e", 0.2349, 0.1205, 0.8607], ["N", "4e", 0.254, 0.5179, 0.9564], ["N", "4e", 0.2723, 0.0264, 0.8806], ["N", "4e", 0.2863, 0.5129, 0.2655], ["H", "4e", 0.2272, 0.5534, 0.6734], ["H", "4e", 0.2578, 0.5475, 0.5287], ["H", "4e", 0.2579, 0.6454, 0.984], ["H", "4e", 0.3344, 0.736, 0.0902], ["H", "4e", 0.3671, 0.7344, 0.3673], ["H", "4e", 0.3662, 0.6366, 0.2856]], "relaxed_in": "r²SCAN+rVV10", "before_relaxation": {"source": "a measured one from the Crystallography Open Database", "space_group": "P2_1/c", "cell": {"a": 6.74, "b": 13.805, "c": 10.319, "beta": 114.19}, "sites": [["Pb", "4e", 0.1446, 0.2007, 0.0739], ["C", "4e", 0.2451, 0.0618, 0.5308], ["C", "4e", 0.2537, 0.0642, 0.6764], ["O", "4e", 0.2107, 0.5949, 0.5861], ["O", "4e", 0.2448, 0.7199, 0.9836], ["O", "4e", 0.4356, 0.7031, 0.304], ["N", "4e", 0.2117, 0.1159, 0.333], ["N", "4e", 0.2149, 0.1432, 0.458], ["N", "4e", 0.2214, 0.146, 0.7295], ["N", "4e", 0.2346, 0.023, 0.3329], ["N", "4e", 0.2363, 0.1231, 0.8614], ["N", "4e", 0.2522, 0.5154, 0.9557], ["N", "4e", 0.2753, 0.0301, 0.8801], ["N", "4e", 0.2895, 0.5088, 0.2633], ["H", "4e", 0.2174, 0.5625, 0.6544], ["H", "4e", 0.229, 0.5598, 0.5279], ["H", "4e", 0.2471, 0.6609, 0.9751], ["H", "4e", 0.2963, 0.7155, 0.0704], ["H", "4e", 0.392, 0.7296, 0.3585], ["H", "4e", 0.3927, 0.6469, 0.292]]}}, "notes_on_the_results": {"notes": ["DFT reaches this structure both by itself and after a learned potential has taken the relaxation's first steps. No distortion of lower symmetry was looked for, except any that an order of spins or orbitals brings, so the crystal may be unstable against one.", "Its volume ends 6% smaller than in the measured structure from which it began. The calculation leaves out thermal and zero-point expansion.", "The strongest bonds, judged by their lengths, form chains, and the shortest contact between those is N–H at 1.75 Å. Between atoms other than H it is O–N at 2.75 Å.", "No moments survive from a start with parallel spins.", "The band gap is indirect, from a point near k = (0.14, 0, −0.58) to a point near k = (0.21, 0, −0.16). The least direct gap lies at Γ. Here k is in the reciprocal axes of the conventional cell.", "Its band edges weren't searched for again with spin–orbit coupling, so its gap with that may be too wide."]}, "run_times": {"relaxation_and_ground_state": ["The learned potential PET-MAD, first guess at the structure, which DFT may not use (80 atoms): 28 s on 4 vCPUs (Intel Xeon).", "Our DFT code, r²SCAN+rVV10 single point, 3 runs (80 atoms, 12 k-points): from 8 s to 23 s (spin-polarised) on 16 vCPUs (AMD EPYC), summing to 50 s.", "Our DFT code, r²SCAN+rVV10 relaxation, 4 runs (80 atoms): from 21 s (8 k-points, 8 steps) to 60 s (12 k-points, 14 steps) on 16 vCPUs (AMD EPYC), summing to 2.2 min.", "Our DFT code, r²SCAN+rVV10 single point with band energies, 2 runs (80 atoms, 12 k-points): 41 s (bands at 58 k-points) and 44 s (bands at 73 k-points) on 16 vCPUs (AMD EPYC).", "Our DFT code, r²SCAN+rVV10+SOC single point with band energies (80 atoms, 12 k-points, bands at 14 k-points): 45 s on 16 vCPUs (AMD EPYC).", "Together these used 85 vCPU-minutes."]}}